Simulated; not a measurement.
{"formula": "KSbI4", "space_group": "C2/m", "property": "spin–orbit splittings at the band edges", "method": {"name": "r²SCAN with spin–orbit coupling", "program": "dft", "known_error": "In our tests on 11 semiconductors with no atom heavier than tellurium, r²SCAN's split-off energies were typically 5% under the measured ones (in Carrier and Wei, arXiv:cond-mat/0403409), while its gaps are usually too narrow, and its spin splittings have had only one test against measurement (Sakano et al., arXiv:1205.3005)."}, "notes": ["The bands, and so the gap, were made self-consistent with spin–orbit coupling, with no atom moved.", "The crystal has an inversion, which with time reversal keeps every level twofold, so no band's spins are split.", "Coordinates of k are in the reciprocal axes of the conventional cell.", "The remaining notes are on the crystal's structure and ground state.", "The gap of a halide in r²SCAN+rVV10 is typically 25 to 35% too narrow, by our tests.", "With spin–orbit coupling a gap in r²SCAN+rVV10 is usually too narrow, so it needn't be nearer the real one than the gap without."], "structure": {"cell": {"a": 13.803, "b": 4.432, "c": 8.592, "beta": 103.79}, "sites": [["K", "2a", 0, 0, 0], ["Sb", "2d", 0, 0.5, 0.5], ["I", "4i", 0.1283, 0, 0.404], ["I", "4i", 0.3623, 0, 0.17]], "relaxed_in": "r²SCAN+rVV10", "starting_structure": "a calculated one from the Alexandria database"}, "values": {"r²SCAN_gap_without_the_coupling_eV": 1.7, "r²SCAN_gap_with_the_coupling_eV": 1.44, "valence_top_at": "near k = (0, 0.21, 0.5)", "conduction_bottom_at": "zone-boundary point k = (1, 0, 0)", "valence_spin_splitting_meV": 0, "valence_spin_splitting_coefficient_α_eV_Å": 0, "conduction_spin_splitting_meV": 0, "conduction_spin_splitting_coefficient_α_eV_Å": 0}, "ground_state": {"method": "r²SCAN+rVV10", "program": "dft", "energy_above_hull_meV_per_atom": 47, "magnetic_order": "none"}, "notes_on_the_results": {"notes": ["Without the coupling, neither edge is a threefold level that lies clear of the other bands, so no split-off energy is given."]}, "run_times": {"this_property": ["r²SCAN single point, 2 runs (6 atoms): 8 s (200 k-points) and 9 s (36 k-points) on 4 vCPUs.", "r²SCAN single point with band energies, 4 runs (6 atoms, 36 k-points): from 4 s (bands at 10 k-points) to 24 s (bands at 64 k-points) on 4 vCPUs, summing to 55 s.", "r²SCAN+SOC single point with band energies (6 atoms, 36 k-points, with a search for the band edges over many further k-points): 10 s on 16 vCPUs (Intel Xeon).", "Together these used 7.5 vCPU-minutes."]}}